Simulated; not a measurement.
{"formula": "Sr5PbSe6", "space_group": "C2/m", "property": "orbital make-up of the electronic states", "method": {"name": "r²SCAN+rVV10, with Löwdin's projections of the states", "program": "our DFT code", "known_error": "In our tests on 61 crystals, our DFT code and VASP agreed within 0.05 eV on a centre and 1 point on a share nine times in ten, but another choice of orbitals often changes a share by 10 to 60% of itself, and typically moves a centre by 0.1 eV, or by 0.3 for an early metal's d and 0.7 for a metal's p."}, "notes": ["Our DFT code projects the states on free atoms' orbitals, made orthogonal by Löwdin's method, and our own script averages over energy, so counts and shares are approximate.", "A shell's centre is the mean energy of the middle 80% of its filled states, over all its element's atoms, and its marks are the means around their 10% and 90% points. Its count includes its share of the bonds, so a formally empty shell has one too.", "Energies are from the valence-band top, and states are counted down to −17 eV. A shell may have gaps between its marks, so its centre is a mean and needn't be a level. Weight in a distant band can pull a mark far out, and the centre too.", "The shares of the highest filled and the lowest empty state are means over any states that are degenerate with them. Those within 0.3 eV can differ, since a flatter band nearby can outweigh that state.", "The rest of the states lies in shells that aren't named, such as most elements' outer s, or in no orbital, as between the atoms. Most metals' empty p shells aren't projected on, so their neighbours' counts and shares take in part of that weight.", "The empty d shell of Sr is projected on for the shares, and not for the counts.", "The d shell of Sr is wide enough to take in part of the neighbours' states, so its weight in the filled states can be too high.", "These states are calculated without spin–orbit coupling, which would split Pb 6p and Se 4p.", "The remaining notes are on the crystal's structure and ground state.", "The gap in r²SCAN+rVV10 is typically 20 to 30% too narrow, by our tests."], "structure": {"cell": {"a": 7.63, "b": 13.215, "c": 7.628, "beta": 109.47}, "sites": [["Sr", "2a", 0, 0, 0], ["Sr", "4g", 0, 0.3346, 0], ["Sr", "4h", 0, 0.167, 0.5], ["Pb", "2d", 0, 0.5, 0.5], ["Se", "4i", 0.2497, 0, 0.7497], ["Se", "8j", 0.2499, 0.1667, 0.2498]], "relaxed_in": "r²SCAN+rVV10", "starting_structure": "a calculated one from the Alexandria database"}, "values": {"filled_shells": {"Pb 6s": {"electrons_per_atom": 2.0, "centre_eV": -6.49, "lower_mark_eV": -8.2, "upper_mark_eV": -0.8}, "Pb 6p": {"electrons_per_atom": 1.6, "centre_eV": null, "lower_mark_eV": null, "upper_mark_eV": -1.4}, "Se 4p": {"electrons_per_atom": 5.3, "centre_eV": -1.22, "lower_mark_eV": -2.3, "upper_mark_eV": -0.4}}, "shares_within_0.3_eV_of_the_valence_band_top_percent": {"Se 4p": 73, "Pb 6s": 13, "Sr 4d": 12, "the rest": 2}, "shares_within_0.3_eV_of_the_conduction_band_bottom_percent": {"Sr 4d": 92, "Se 4p": 3, "the rest": 5}, "shares_of_the_highest_filled_state_percent": {"Se 4p": 65, "Pb 6s": 19, "Sr 4d": 15, "the rest": 1}, "shares_of_the_lowest_empty_state_percent": {"Sr 4d": 95, "Se 4p": 1, "the rest": 4}}, "ground_state": {"method": "r²SCAN+rVV10", "program": "our DFT code", "energy_above_hull_meV_per_atom": 6, "magnetic_order": "none"}, "notes_on_the_results": {"notes": ["Part of Pb 6p lies far down, among the s bands, which pull its lower mark down to −10.8 eV, and can pull its centre too, which comes out at −2.93 eV, so neither is given as a value."]}, "run_times": {"this_property": ["Our DFT code, r²SCAN+rVV10 single point with density of states, 2 runs (12 atoms, 4×4×4 k-mesh, 648-point k-mesh for the density of states): 53 to 64 s each on 16 vCPUs (Intel Xeon).", "Of these, the runs added for the analysis of the shells (methods run: r²SCAN+rVV10) used 14 vCPU-minutes.", "Of these, the runs added for the analysis of the band edges (methods run: r²SCAN+rVV10) used 17 vCPU-minutes.", "A calculation may also rest on runs that weren't added for it."]}}